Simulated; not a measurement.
{"formula": "Cd0.75Pb0.25Se", "space_group": "P6_3mc", "property": "random alloy", "of": {"alloy": "Cd1-xPbxSe", "x": 0.25}, "method": {"name": "r²SCAN+rVV10 on a special quasirandom cell of 72 atoms, at 0 K and without the entropy of mixing; the gap is HSE06's without spin–orbit coupling, self-consistent on one k-point, plus what a dense mesh adds in the end members, and with degenerate band edges averaged", "program": "The DFT code, and icet 4.0 for the arrangement", "known_error": "In our tests on 14 alloys of tetrahedral semiconductors, the gap (with spin–orbit coupling, where that was calculated) was on average 0.2 eV narrower than the measured one (mostly at low temperature)."}, "notes": ["The distances are means over each shared site's 4 nearest atoms in the structure that is given, and leave out any bond that the cell has formed since.", "The formation energy is relative to fcc Pb, hcp Cd and trigonal Se."], "caution": "Some of these results are doubtful; see the notes after them.", "structure": {"cell": {"a": 4.415, "c": 7.045}, "sites": [[{"Cd": 0.75, "Pb": 0.25}, "2b", "1/3", "2/3", 0], ["Se", "2b", "1/3", "2/3", 0.3788]], "relaxed_in": "r²SCAN+rVV10", "starting_structure": "one between the relaxed CdSe and PbSe, both begun in the structure of CdSe, which is a measured one from the Crystallography Open Database"}, "values": {"band_gap_eV": 1.85, "band_gap_with_spin_orbit_eV": null, "gap_type": null, "bowing_at_this_x_eV": null, "end_members_gaps_in_this_structure_eV": {"CdSe": 1.58}, "mixing_energy_meV_per_atom": 44.1, "interaction_parameter_eV_per_shared_site": 0.47, "formation_energy_eV_per_atom": -0.628, "density_g_per_cm3": 6.01, "volume_Å3_per_atom": 29.7, "volume_above_vegards_law_percent": -1.7, "mean_lengths_of_the_given_structures_bonds_Å": {"Cd–Se": 2.65, "Pb–Se": 2.93}}, "ground_state": {"method": "r²SCAN+rVV10", "program": "dft", "energy_above_hull_meV_per_atom": 84}, "notes_on_the_results": {"notes": ["The cell didn't keep the structure that is given, since its atoms moved up to 1.0 Å from their sites, so its values are those of a distorted form.", "The valence top has only 8% of its weight at Γ and the conduction bottom has only 47% of its weight at Γ, unlike an end member's, so the gap counts as neither direct nor indirect. It may be narrower in a larger cell.", "The gap with spin–orbit coupling has no value, since the valence top's levels lie 0.13 eV apart in this cell, and the coupling moves them differently. Taken as it stands, the coupling's change of −0.08 eV would give 1.77 eV.", "The bowing has no value, since the end members' structures differ too much. Taken as they stand, the gaps would give 2.15 eV.", "That figure is of the gap at Γ, which is 1.58 eV in CdSe and 4.26 in PbSe.", "In the form that it relaxes to, PbSe has a gap of 1.62 eV.", "PbSe relaxes far from this structure, into space group P6_3/mmc, and the mixing energy and Vegard's law are taken from that form.", "By a learned potential, PbSe would distort in this structure and gain 43 meV per atom. Its energy and volume leave that out, while the alloy's cell was free to distort, so the mixing energy may be too low, and the departure from Vegard's law may be the distortion's.", "Among measured and predicted phases the hull is of CdSe (P6_3mc) and PbSe (Fm-3m), and lies 40 meV per atom below those end members.", "The structure is the supercell's average, in CdSe's symmetry, and the atoms lie up to 1.03 Å from its sites. A learned potential took the relaxation's first steps, and DFT finished it."]}, "run_times": {"this_property": ["r²SCAN+rVV10 single point, 2 runs (4 atoms): 6 s (486 k-points) and 10 s (108 k-points, spin-polarised) on 4 vCPUs (AMD EPYC).", "r²SCAN+rVV10 relaxation (4 atoms, 108 k-points, 5 steps): 6 s on 4 vCPUs (AMD EPYC 9R45).", "r²SCAN+rVV10 single point with band energies, 2 runs (4 atoms, 108 k-points): 7 s (bands at 3 k-points) and 12 s (bands at 64 k-points) on 4 vCPUs (Intel Xeon).", "The learned potential PET-MAD, first guess at the structure, which DFT may not use (4 atoms): 13 s on 4 vCPUs (AMD EPYC).", "r²SCAN+rVV10 single point, 4 runs (4 atoms): from 10 s (108 k-points, spin-polarised) to 20 s (144 k-points) on 4 vCPUs (Intel Xeon), summing to 59 s.", "r²SCAN+rVV10 relaxation, 5 runs (4 atoms): from 7 s (100 k-points, 2 steps) to 21 s (108 k-points, 11 steps) on 4 vCPUs (Intel Xeon), summing to 72 s.", "r²SCAN+rVV10 relaxation (72 atoms, 2×2×2 k-mesh, 9 steps): 6.0 min on 16 vCPUs (Intel Xeon).", "r²SCAN+rVV10 single point with band energies, 6 runs (4 atoms): from 7 s (100 k-points, bands at 12 k-points) to 12 s (100 k-points, bands at 59 k-points) on 4 vCPUs (Intel Xeon), summing to 57 s.", "r²SCAN+rVV10 single point with band energies (72 atoms, 1 k-point, bands at 7 k-points): 37 s on 16 vCPUs (AMD EPYC).", "The learned potential PET-MAD, relaxations of the shaken end members, with the choice of their supercell (72 atoms): 3.9 min on 4 vCPUs (AMD EPYC).", "HSE06 single point with band energies, 4 runs (4 atoms, bands at 3 k-points): from 20 s (196 k-points) to 35 s (135 k-points) on 16 vCPUs, summing to 1.8 min.", "icet and the learned potential PET-MAD, search for a special quasirandom structure, and its relaxation to start DFT from (72 atoms): 2.8 min on 4 vCPUs (AMD EPYC).", "r²SCAN+rVV10+SOC single point with band energies, 2 runs (4 atoms, 18 k-points, bands at 3 k-points): 19 to 20 s each on 4 vCPUs (Intel Xeon).", "r²SCAN+rVV10+SOC single point with band energies (72 atoms, 1 k-point, bands at 1 k-point): 3.0 min on 16 vCPUs (Intel Xeon).", "HSE06 single point with unfolded bands (72 atoms, 1 k-point, bands at 2 k-points): 25 min on 32 vCPUs (Intel Xeon).", "Together these used 17 vCPU-hours.", "Its runs, timed or not, include those on its pure end members."]}}